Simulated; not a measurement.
{"formula": "RuRh3Zn2", "space_group": "P4/mmm", "property": "orbital make-up of the electronic states", "method": {"name": "r²SCAN, with Löwdin's projections of the states", "program": "our DFT code", "known_error": "In our tests on 61 crystals, our DFT code and VASP agreed within 0.05 eV on a centre and 1 point on a share nine times in ten, but another choice of orbitals often changes a share by 10 to 60% of itself, and typically moves a centre by 0.1 eV, or by 0.3 for an early metal's d and 0.7 for a metal's p."}, "notes": ["Our DFT code projects the states on free atoms' orbitals, made orthogonal by Löwdin's method, and our own script averages over energy, so counts and shares are approximate.", "A shell's centre is the mean energy of the middle 80% of its filled states, over all its element's atoms, and its marks are the means around their 10% and 90% points. Its count includes its share of the bonds, so a formally empty shell has one too.", "In our tests against measurement (in arXiv:1505.05245 and arXiv:2007.11150), r²SCAN put the d states of Zn and Cd 1.6 to 3.2 eV too high.", "Energies are from the Fermi level, and states are counted down to −12 eV, or −17 for Zn 3d. A shell may have gaps between its marks, so its centre is a mean and needn't be a level. Weight in a distant band can pull a mark far out, and the centre too.", "Densities of states are of both spins, and are converged to about 5%, except beside narrow peaks and in dips. Those at the Fermi level are averaged over about 0.1 eV, so beside a steep edge they take in its tail.", "The rest of the states lies in shells that aren't named, such as most elements' outer s, or in no orbital, as between the atoms. Most metals' empty p shells aren't projected on, so their neighbours' counts and shares take in part of that weight."], "values": {"filled_shells": {"Ru 4d": {"electrons_per_atom": 7.1, "centre_eV": -3.13, "lower_mark_eV": -5.3, "upper_mark_eV": -0.6}, "Rh 4d": {"electrons_per_atom": 8.5, "centre_eV": -2.6, "lower_mark_eV": -5.3, "upper_mark_eV": -0.7}, "Zn 3d": {"electrons_per_atom": 10.0, "centre_eV": -7.12, "lower_mark_eV": -7.5, "upper_mark_eV": -6.2}}, "states_at_the_fermi_level_per_eV_per_atom": 0.59, "mean_states_per_eV_per_atom_in_ranges_from_the_fermi_level": {"−1.5 to 0 eV": 1.07, "−0.3 to 0 eV": 0.77, "0 to 0.3 eV": 0.64, "0 to 1.5 eV": 0.67}, "shares_at_the_fermi_level_percent": {"Rh 4d": 60, "Ru 4d": 28, "Zn 3d": 1, "the rest": 11}, "states_at_the_fermi_level_per_eV_per_atom_of_its_element": {"Ru 4d": 1.0, "Rh 4d": 0.71, "Zn 3d": 0.017}}, "structure": {"cell": {"a": 2.775, "c": 10.466}, "sites": [["Ru", "1a", 0, 0, 0], ["Rh", "1d", 0.5, 0.5, 0.5], ["Rh", "2h", 0.5, 0.5, 0.1713], ["Zn", "2g", 0, 0, 0.339]], "relaxed_in": "r²SCAN", "starting_structure": "a calculated one from the Alexandria database"}, "ground_state": {"method": "r²SCAN", "program": "our DFT code", "energy_above_hull_meV_per_atom": 64, "magnetic_order": "none"}, "notes_on_the_results": {"notes": ["Within 1.5 eV of the Fermi level the density of states, per eV and atom and averaged over about 0.1 eV, is highest (1.45) at −0.95 eV. Within 1.5 eV of the Fermi level it is lowest (0.28) at the upper end of that range."]}, "run_times": {"this_property": ["Our DFT code, r²SCAN single point with density of states (6 atoms, 676 k-points, 4,032-point k-mesh for the density of states): 32 s on 4 vCPUs (AMD EPYC)."]}}